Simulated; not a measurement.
{"formula": "SrB2S4", "space_group": "P2_1/c", "property": "point defect", "of": {"defect": "F on S's site", "site": ["S", "4e", 0.2673, 0.0075, 0.8563]}, "method": {"name": "HSE06 supercell at one k-point, with the atoms held where r²SCAN left them after a search in PBEsol, and corrected for its size", "program": "VASP 6.6.1, with our DFT code for the band gap and the permittivities, and pydefect 0.10.1 for the correction", "known_error": "Twenty donors' levels were 0.13 eV from measured ones on average, but the eight deeper than 0.1 eV were 0.3 off and the worst 1.2."}, "notes": ["Only the nearest neighbours are listed, so longer bonds may be left out.", "The remaining notes are on the crystal's structure and ground state.", "The gap in r²SCAN is typically 20 to 30% too narrow, by our tests."], "caution": "Some of these results are doubtful; see the notes after them.", "values": {"host_band_gap_eV": 3.83, "stable_charges": [1, -1], "transition_levels": [{"charges": "+1/-1", "above_valence_band_eV": 2.09, "below_conduction_band_eV": 1.73}]}, "structure": {"cell": {"a": 6.512, "b": 14.204, "c": 6.12, "beta": 109.98}, "sites": [["Sr", "4e", 0.1889, 0.1032, 0.3043], ["B", "4e", 0.2709, 0.7278, 0.8202], ["B", "4e", 0.4657, 0.5839, 0.5689], ["S", "4e", 0.0857, 0.7389, 0.0062], ["S", "4e", 0.2673, 0.0075, 0.8563], ["S", "4e", 0.3708, 0.5998, 0.8301], ["S", "4e", 0.4724, 0.1957, 0.0609]], "relaxed_in": "r²SCAN", "starting_structure": "a measured one from the Crystallography Open Database"}, "ground_state": {"method": "r²SCAN", "program": "our DFT code", "energy_above_hull_meV_per_atom": 0, "magnetic_order": "none"}, "notes_on_the_results": {"notes": ["Charges from +1 to −1 were calculated, in a supercell of 84 atoms whose images lie 10.3 Å apart. There, at one mean-value k-point, away from Γ, VASP relaxed 13 defect structures with PBEsol, and then, with r²SCAN, the best at each charge that the defect held. A relaxation stops, often at its first step in the second functional, once it is predicted to gain under 4 meV more in the first or 8 meV in the second, and that gain is counted. One that runs out of steps may have up to 50 meV left. The size correction (after Kumagai and Oba) uses a static permittivity of 8.4 to 10.9 by axis. Of three sites it is on the one that is lowest at a charge of +1, by 0.12 and 0.18 eV in PBEsol. Its other charges were started only there, and on another site its levels may differ. Of the four sites that S has, only three were calculated.", "VASP then ran HSE06 on three of the defect's structures and on the perfect cell, with the atoms held. Those are the states that were stable in r²SCAN or might become so, and the hybrid hasn't tested any other charge. The valence-band top is the perfect cell's highest level, moved by r²SCAN's step from its k-point to the true top, and the gap of 3.8 eV is HSE06's by our DFT code.", "As the Fermi level rises through the gap, the defect's charge goes from +1 to −1. (+1/−1) lies 2.09 eV above the valence-band top and 1.73 eV below the conduction-band bottom. It takes more than one electron at once (negative U), and there the charge 0 lies 0.42 eV higher.", "Counting from the valence-band top, the study from r²SCAN's energies, in the same gap, has (+1/−1) at 2.02 eV.", "At a charge of +1, it has 1 B at 1.44 Å, where S had 2 B at 1.97 Å (of which 1 B is now 2.81 Å away), and lies 0.7 Å off the site. At a charge of −1, it has 2 Sr at 2.30 to 2.34 Å, where S had 2 B at 1.97 Å (of which 2 B are now 3.09 to 3.13 Å away), and lies 1.3 Å off the site.", "HSE06 often makes so wide a gap too narrow, by a few tenths of an eV or, in the widest, by over 2 eV, so levels may lie further from one edge or both than is given, and one just inside the true gap may be missed."]}, "run_times": {"this_property": ["Our DFT code, r²SCAN single point (28 atoms, 20 k-points): 17 s on 4 vCPUs (AMD EPYC).", "Our DFT code, HSE06 single point with band energies (28 atoms, 12 k-points, bands at 1 k-point): 1.8 min on 16 vCPUs (AMD EPYC).", "Our DFT code, r²SCAN single point with band energies (28 atoms, 40 k-points, bands at 4 k-points): 12 s on 16 vCPUs (AMD EPYC).", "Our DFT code, r²SCAN DFPT Γ-point phonons, permittivity and Born charges with their ground state (28 atoms, 20 k-points, 80-point k-mesh for the density and further k-points of its own for the field's response): 2.5 min on 16 vCPUs (AMD EPYC).", "pydefect, finite-size charge corrections, 14 runs: 2 to 4 s each on 4 vCPUs, summing to 42 s.", "Its runs, timed or not, include those on the perfect crystal, and the semilocal search for the defect's structures."]}}